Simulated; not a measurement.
{"formula": "K4Be3O5", "space_group": "C2/c", "property": "orbital make-up of the electronic states", "method": {"name": "r²SCAN, with Löwdin's projections of the states", "program": "our DFT code", "known_error": "In our tests on 61 crystals, our DFT code and VASP agreed within 0.05 eV on a centre and 1 point on a share nine times in ten, but another choice of orbitals often changes a share by 10 to 60% of itself, and typically moves a centre by 0.1 eV, or by 0.3 for an early metal's d and 0.7 for a metal's p."}, "notes": ["Our DFT code projects the states on free atoms' orbitals, made orthogonal by Löwdin's method, and our own script averages over energy, so counts and shares are approximate.", "A shell's centre is the mean energy of the middle 80% of its filled states, over all its element's atoms, and its marks are the means around their 10% and 90% points. Its count includes its share of the bonds, so a formally empty shell has one too.", "What a shell has below the lowest energy that is counted, as in the 2s bands of N, O and F, is left out, so its count can be short.", "Energies are from the valence-band top, and states are counted down to −12 eV, or −17 for K 3p. A shell may have gaps between its marks, so its centre is a mean and needn't be a level. Weight in a distant band can pull a mark far out, and the centre too.", "The shares of the highest filled and the lowest empty state are means over any states that are degenerate with them. Those within 0.3 eV can differ, since a flatter band nearby can outweigh that state.", "The remaining notes are on the crystal's structure and ground state.", "The gap in r²SCAN is typically 20 to 30% too narrow, by our tests."], "caution": "Some of these results are doubtful; see the notes after them.", "structure": {"cell": {"a": 10.28, "b": 7.214, "c": 10.733, "beta": 118.1}, "sites": [["K", "8f", 0.1659, 0.107, 0.0937], ["K", "8f", 0.1726, 0.4203, 0.5767], ["Be", "4e", 0, 0.2314, 0.25], ["Be", "4e", 0, 0.5197, 0.25], ["Be", "4e", 0, 0.8096, 0.25], ["O", "4e", 0, 0.021, 0.25], ["O", "8f", 0.052, 0.324, 0.8783], ["O", "8f", 0.1274, 0.3609, 0.2672]], "relaxed_in": "r²SCAN", "starting_structure": "a calculated one from the Materials Project"}, "values": {"filled_shells": {"K 3p": {"electrons_per_atom": 5.9, "centre_eV": -12.38, "lower_mark_eV": -12.8, "upper_mark_eV": -12.0}, "O 2p": {"electrons_per_atom": 5.1, "centre_eV": -1.44, "lower_mark_eV": -3.3, "upper_mark_eV": -0.2}}, "shares_within_0.3_eV_of_the_valence_band_top_percent": {"O 2p": 95, "the rest": 5}, "shares_within_0.3_eV_of_the_conduction_band_bottom_percent": {"O 2p": 3, "the rest": 97}, "shares_of_the_highest_filled_state_percent": {"O 2p": 97, "the rest": 3}, "shares_of_the_lowest_empty_state_percent": {"O 2p": 1, "the rest": 99}}, "ground_state": {"method": "r²SCAN", "program": "our DFT code", "energy_above_hull_meV_per_atom": 0, "magnetic_order": "none"}, "notes_on_the_results": {"notes": ["The highest energy at which K 3p holds most of the states is −11.96 eV, and the next band begins 7.70 eV above that.", "The rest of the states lies in shells that aren't named, such as most elements' outer s, or in no orbital, as between the atoms. At the conduction-band bottom it is so large that the named shells are a poor description. Most metals' empty p shells aren't projected on, so their neighbours' counts and shares take in part of that weight."]}, "run_times": {"this_property": ["Our DFT code, r²SCAN single point with density of states (24 atoms, 5×5×5 k-mesh, 10×10×10 k-mesh for the density of states): 57 s on 16 vCPUs (AMD EPYC)."]}}